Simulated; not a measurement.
{"material": "amorphous In₀.₈Si₀.₂O₁.₆ on Si", "family": "amorphous insulators on silicon, germanium and other cubic channels", "design": {"channel": "Si", "host": "In", "guest": "Si", "share": 0.2, "nitrogen": 0}, "what": "one cell of amorphous In₀.₈Si₀.₂O₁.₆", "formula": "In36O72Si9", "method": "Quenched from the melt with the learned potential PET-MAD, which also gave the vibrations, and relaxed with its cell in r²SCAN (our DFT code). The gap with vibrations is from one snapshot, so its difference from the gap at rest is noisy. A gap is at Γ. It passes over one filled level for every 20 anions, and up to as many empty ones that are spread over fewer than ten atoms. The optical permittivity is from r²SCAN in VASP.", "check_against_measurements": {"summary": "This method failed its check, against internal photoemission from one group on 12 channels and photoemission from seven groups on silicon. Between channels, a change in the insulator's conduction edge over the channel's valence edge was 0.68 eV off (root mean square), where 0.5 was allowed and predicting no change gives 0.70. A change of insulator was 0.69 eV off for electrons, against 0.64, and 0.87 for holes, against 0.92. Without silica, both were about twice as far off as predicting no change. Against internal photoemission, the conduction edges of insulators other than silica lay 0.5 eV too low on silicon, on average, and 0.5 eV too high on germanium. Barriers for holes were 0.7 eV too high on average, and Al₂O₃'s and HfO₂'s on silicon 0.9 to 2.3 eV too high. Nine of the alloy channels weren't compared, SiGe among them. The channel's gap, which the barrier for electrons subtracts, is unchecked, as are the density, the permittivity and the bonds.", "properties": {}}, "caveats": ["By our own rule, a cell is partly crystallised if its cations' strongest Bragg peak is over half a perfect crystal's. Glassy ones have 0.15 to 0.4 of it, and some lie between.", "The hybrid's gaps of these glasses can miss those of real films by about 2 eV either way. Silica's is 9.9 eV against a measured 8.9 (Afanas'ev and Stesmans, 2000)."], "quench_ps": 13.8, "partly_crystallised": false, "density_g_cm3": 5.645, "optical_permittivity_zz": 3.747, "gap_ev": {"r2scan": 1.687, "hse06": 2.653, "dielectric_dependent_pbe0": 3.528, "dielectric_dependent_pbe0_with_vibrations": 3.271}, "cations": {"In": {"anions_around": 5.361, "median_bond_angstrom": 2.159}, "Si": {"anions_around": 4.0, "median_bond_angstrom": 1.624}}, "largest_force_left_ev_angstrom": 0.042, "structure_from_learned_potential": {"lattice_angstrom": [[11.775, 0.0, 0.0], [0.0, 11.775, 0.0], [0.0, 0.0, 11.775]], "sites_fractional": [["O", 0.9471, 0.9478, 0.655], ["O", 0.9612, 0.5047, 0.5934], ["O", 0.5642, 0.2431, 0.685], ["O", 0.5452, 0.2872, 0.1062], ["In", 0.8811, 0.8217, 0.2246], ["In", 0.1129, 0.7907, 0.0424], ["In", 0.0253, 0.3419, 0.1494], ["In", 0.0922, 0.864, 0.704], ["O", 0.6085, 0.1945, 0.4713], ["O", 0.4101, 0.0871, 0.7426], ["O", 0.9563, 0.2612, 0.8011], ["In", 0.8547, 0.4886, 0.3073], ["Si", 0.2923, 0.0788, 0.8118], ["O", 0.604, 0.0129, 0.6924], ["In", 0.109, 0.2827, 0.8895], ["In", 0.4622, 0.4438, 0.0955], ["In", 0.9109, 0.9061, 0.4841], ["O", 0.8035, 0.5781, 0.8964], ["O", 0.885, 0.0879, 0.469], ["In", 0.6573, 0.667, 0.8001], ["O", 0.1579, 0.3703, 0.0327], ["In", 0.0355, 0.2059, 0.423], ["O", 0.8066, 0.65, 0.6687], ["In", 0.606, 0.356, 0.8288], ["O", 0.7315, 0.824, 0.8317], ["O", 0.3066, 0.756, 0.4239], ["In", 0.7578, 0.1895, 0.3797], ["Si", 0.5219, 0.2646, 0.5486], ["O", 0.7988, 0.1992, 0.0972], ["O", 0.2559, 0.6023, 0.8427], ["O", 0.6818, 0.0834, 0.2493], ["O", 0.5803, 0.5143, 0.7543], ["O", 0.7235, 0.022, 0.0167], ["In", 0.333, 0.641, 0.2753], ["O", 0.4755, 0.7507, 0.2073], ["O", 0.4811, 0.9934, 0.103], ["O", 0.3048, 0.8296, 0.0037], ["O", 0.5191, 0.3975, 0.5232], ["O", 0.0597, 0.6207, 0.0553], ["In", 0.2972, 0.7901, 0.8283], ["In", 0.4472, 0.7268, 0.0281], ["In", 0.7141, 0.3538, 0.1089], ["O", 0.3713, 0.9257, 0.5605], ["Si", 0.1587, 0.4307, 0.3547], ["O", 0.3166, 0.963, 0.2917], ["O", 0.4427, 0.494, 0.2678], ["O", 0.2063, 0.3451, 0.2502], ["O", 0.1255, 0.951, 0.1195], ["In", 0.6411, 0.6665, 0.1992], ["O", 0.1489, 0.3469, 0.4646], ["In", 0.2391, 0.2787, 0.6092], ["In", 0.4083, 0.527, 0.7887], ["Si", 0.7633, 0.0727, 0.14], ["O", 0.8894, 0.2968, 0.517], ["O", 0.2693, 0.7438, 0.6567], ["O", 0.0396, 0.6892, 0.6633], ["O", 0.5805, 0.7315, 0.6303], ["O", 0.9474, 0.2234, 0.2696], ["In", 0.1919, 0.5339, 0.9904], ["In", 0.5492, 0.8908, 0.5681], ["O", 0.1162, 0.7912, 0.8633], ["In", 0.9324, 0.1543, 0.6509], ["O", 0.6255, 0.7152, 0.0156], ["In", 0.147, 0.556, 0.7081], ["O", 0.6305, 0.5078, 0.1214], ["O", 0.9009, 0.7112, 0.483], ["O", 0.0974, 0.164, 0.5841], ["O", 0.7819, 0.493, 0.473], ["In", 0.5772, 0.4534, 0.3707], ["O", 0.2265, 0.5424, 0.3753], ["O", 0.3942, 0.2044, 0.5538], ["O", 0.5386, 0.9685, 0.4118], ["In", 0.1771, 0.8586, 0.3289], ["In", 0.7705, 0.9362, 0.7104], ["O", 0.8313, 0.6439, 0.2223], ["O", 0.0111, 0.193, 0.021], ["In", 0.4675, 0.1549, 0.0291], ["O", 0.1992, 0.7414, 0.2031], ["O", 0.877, 0.0019, 0.1752], ["O", 0.7034, 0.8408, 0.2024], ["O", 0.4508, 0.4017, 0.914], ["O", 0.7216, 0.3567, 0.2997], ["In", 0.0294, 0.0869, 0.1687], ["In", 0.8424, 0.176, 0.9227], ["Si", 0.5413, 0.1195, 0.753], ["In", 0.3009, 0.9828, 0.1083], ["In", 0.8856, 0.6074, 0.0463], ["In", 0.8813, 0.438, 0.8242], ["O", 0.0596, 0.4623, 0.8367], ["O", 0.741, 0.875, 0.5408], ["O", 0.9024, 0.7919, 0.0507], ["Si", 0.9261, 0.643, 0.6011], ["In", 0.7362, 0.8498, 0.0037], ["O", 0.2756, 0.4383, 0.6806], ["O", 0.2299, 0.9643, 0.7707], ["In", 0.5487, 0.9233, 0.2472], ["O", 0.9991, 0.8848, 0.3344], ["O", 0.5735, 0.1649, 0.8791], ["O", 0.223, 0.1982, 0.7839], ["O", 0.7549, 0.3371, 0.921], ["O", 0.1537, 0.8798, 0.5241], ["In", 0.3877, 0.0611, 0.4273], ["Si", 0.2805, 0.8205, 0.5417], ["O", 0.7827, 0.3967, 0.6851], ["O", 0.8121, 0.0965, 0.7691], ["O", 0.3673, 0.2103, 0.3392], ["Si", 0.2637, 0.215, 0.2538], ["O", 0.4582, 0.7044, 0.8476], ["O", 0.8785, 0.4386, 0.1229], ["In", 0.709, 0.6834, 0.5176], ["Si", 0.849, 0.4183, 0.5685], ["O", 0.028, 0.4495, 0.3049], ["O", 0.3456, 0.579, 0.0746], ["O", 0.2986, 0.1724, 0.1285], ["O", 0.1536, 0.1355, 0.2966], ["O", 0.6292, 0.6261, 0.3734], ["O", 0.3273, 0.0738, 0.9435]]}, "structure_after_r2scan": {"lattice_angstrom": [[11.478, -0.017, 0.236], [-0.017, 11.904, -0.159], [0.236, -0.159, 11.931]], "sites_fractional": [["O", 0.9488, 0.9427, 0.663], ["O", 0.9615, 0.5031, 0.609], ["O", 0.5704, 0.2426, 0.6832], ["O", 0.5439, 0.2908, 0.095], ["In", 0.8709, 0.8273, 0.2242], ["In", 0.1145, 0.7877, 0.0481], ["In", 0.0286, 0.3409, 0.1608], ["In", 0.0891, 0.8592, 0.718], ["O", 0.6127, 0.1941, 0.4692], ["O", 0.411, 0.0963, 0.7428], ["O", 0.9466, 0.2384, 0.8292], ["In", 0.8414, 0.5016, 0.318], ["Si", 0.2914, 0.0843, 0.8148], ["O", 0.5974, 0.0067, 0.6768], ["In", 0.1047, 0.2669, 0.9125], ["In", 0.4638, 0.4461, 0.0807], ["In", 0.9308, 0.9006, 0.4897], ["O", 0.8203, 0.5723, 0.8968], ["O", 0.8947, 0.082, 0.4795], ["In", 0.678, 0.6619, 0.8238], ["O", 0.1641, 0.3763, 0.036], ["In", 0.0359, 0.2055, 0.4353], ["O", 0.7995, 0.6588, 0.6716], ["In", 0.6127, 0.3745, 0.8076], ["O", 0.732, 0.8294, 0.8352], ["O", 0.3081, 0.7631, 0.4184], ["In", 0.7675, 0.1891, 0.377], ["Si", 0.5259, 0.2647, 0.5507], ["O", 0.8086, 0.2022, 0.0818], ["O", 0.2512, 0.6101, 0.8293], ["O", 0.682, 0.104, 0.243], ["O", 0.5904, 0.5326, 0.7419], ["O", 0.7196, 0.0264, 0.0165], ["In", 0.3241, 0.6372, 0.2753], ["O", 0.4702, 0.7414, 0.2029], ["O", 0.4874, 0.9862, 0.0888], ["O", 0.3045, 0.8313, 0.0037], ["O", 0.5225, 0.3964, 0.5276], ["O", 0.0645, 0.6201, 0.047], ["In", 0.2983, 0.7973, 0.8263], ["In", 0.4455, 0.7249, 0.0231], ["In", 0.7177, 0.3543, 0.1137], ["O", 0.3629, 0.9425, 0.5443], ["Si", 0.1518, 0.4286, 0.3643], ["O", 0.334, 0.9641, 0.2814], ["O", 0.4411, 0.4956, 0.2583], ["O", 0.2022, 0.3408, 0.2585], ["O", 0.129, 0.9442, 0.1378], ["In", 0.6382, 0.6609, 0.1978], ["O", 0.1466, 0.3483, 0.4729], ["In", 0.2389, 0.2814, 0.618], ["In", 0.4127, 0.5409, 0.7754], ["Si", 0.7661, 0.0828, 0.1351], ["O", 0.8904, 0.2938, 0.5316], ["O", 0.2557, 0.7753, 0.6517], ["O", 0.0382, 0.6865, 0.6736], ["O", 0.5525, 0.7312, 0.5933], ["O", 0.9382, 0.2168, 0.2877], ["In", 0.1956, 0.529, 0.9753], ["In", 0.5462, 0.8912, 0.5455], ["O", 0.1146, 0.7988, 0.8736], ["In", 0.934, 0.1459, 0.6582], ["O", 0.6298, 0.7108, 0.007], ["In", 0.1381, 0.5445, 0.7081], ["O", 0.635, 0.5094, 0.1076], ["O", 0.9112, 0.6986, 0.487], ["O", 0.1017, 0.1672, 0.5932], ["O", 0.7825, 0.4885, 0.491], ["In", 0.5619, 0.4448, 0.3677], ["O", 0.221, 0.5407, 0.3811], ["O", 0.3957, 0.2061, 0.5562], ["O", 0.5489, 0.9753, 0.3982], ["In", 0.1802, 0.866, 0.3177], ["In", 0.7623, 0.9263, 0.7017], ["O", 0.8339, 0.6487, 0.2224], ["O", 0.0465, 0.191, 0.0614], ["In", 0.4783, 0.149, 0.0266], ["O", 0.1945, 0.7347, 0.2053], ["O", 0.873, 0.0018, 0.1663], ["O", 0.6914, 0.8388, 0.1961], ["O", 0.4547, 0.4162, 0.8972], ["O", 0.718, 0.3616, 0.3002], ["In", 0.0294, 0.0809, 0.1904], ["In", 0.7838, 0.1664, 0.9063], ["Si", 0.5477, 0.1172, 0.7449], ["In", 0.3015, 0.9881, 0.0998], ["In", 0.8878, 0.6052, 0.0511], ["In", 0.8873, 0.418, 0.84], ["O", 0.0674, 0.4424, 0.8364], ["O", 0.7484, 0.8652, 0.5341], ["O", 0.9014, 0.7905, 0.052], ["Si", 0.9259, 0.6416, 0.6075], ["In", 0.7357, 0.8538, 0.0071], ["O", 0.2824, 0.4433, 0.6721], ["O", 0.2268, 0.9701, 0.7786], ["In", 0.5237, 0.9145, 0.2403], ["O", 0.9931, 0.8898, 0.3266], ["O", 0.5871, 0.1503, 0.8713], ["O", 0.2206, 0.2011, 0.7915], ["O", 0.7379, 0.3396, 0.9221], ["O", 0.141, 0.8879, 0.5039], ["In", 0.3965, 0.0713, 0.4226], ["Si", 0.2713, 0.8362, 0.5305], ["O", 0.7833, 0.3935, 0.7007], ["O", 0.7904, 0.0943, 0.749], ["O", 0.3731, 0.2192, 0.3428], ["Si", 0.2676, 0.2154, 0.2603], ["O", 0.4589, 0.7121, 0.8435], ["O", 0.8835, 0.4392, 0.1253], ["In", 0.7052, 0.6755, 0.519], ["Si", 0.8491, 0.4154, 0.5807], ["O", 0.0182, 0.4444, 0.3179], ["O", 0.3465, 0.578, 0.0641], ["O", 0.3087, 0.1699, 0.137], ["O", 0.1598, 0.1326, 0.3101], ["O", 0.6521, 0.6026, 0.364], ["O", 0.3285, 0.0809, 0.9439]]}, "run_times": ["r²SCAN and HSE06 on the channel's crystal in our DFT code (8 atoms): 26 s on 16 vCPUs (Intel Xeon).", "melt, quench and vibrations of the glass with PET-MAD, 6 runs (117 atoms): 1,659 to 2,165 s each on 4 vCPUs (AMD EPYC).", "r²SCAN relaxation of the glass in our DFT code, 6 runs (117 atoms): 215 to 881 s each on 16 vCPUs (AMD EPYC, Intel Xeon).", "levels of the glass in our DFT code, once with HSE06 and twice with dielectric-dependent PBE0, 6 runs (117 atoms): 331 to 595 s each on 16 vCPUs (AMD EPYC, Intel Xeon).", "melt and quench of the insulator on the channel with PET-MAD, 10 runs (234 atoms): 634 to 1,646 s each on 16 vCPUs (Intel Xeon).", "r²SCAN relaxation of the stack in our DFT code, 10 runs (234 atoms): 131 to 443 s each on 16 vCPUs (AMD EPYC, Intel Xeon)."]}